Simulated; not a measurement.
{"formula": "Mn3Pd12Ga", "space_group": "P4/mmm", "property": "magnetic moments under pressure", "method": {"name": "r²SCAN, from cells of slightly less and more volume with the shape and atoms relaxed, at 0 K", "program": "dft", "known_error": "In our tests of r²SCAN on three strongly magnetic metals, the net moment's fall with pressure was within 12% of the measured one in two of them, but three times too small in YFe₂, and in 29 crystals whose d ln m/d ln V was 1 or more, another meta-GGA found no magnetic order in half, and typically differed by a factor of two in the rest."}, "notes": ["The remaining notes are on the crystal's structure and ground state.", "r²SCAN can give a metal moments that are too large, or that the real one lacks, and can choose the wrong order."], "values": {"log_moment_slope_with_log_volume": 0.34, "hydrostatic_bulk_modulus_GPa": 165}, "structure": {"cell": {"a": 3.904, "c": 15.531}, "sites": [["Mn", "1a", 0, 0, 0], ["Mn", "2g", 0, 0, 0.2517], ["Pd", "1c", 0.5, 0.5, 0], ["Pd", "1d", 0.5, 0.5, 0.5], ["Pd", "2h", 0.5, 0.5, 0.2506], ["Pd", "4i", 0, 0.5, 0.1254], ["Pd", "4i", 0, 0.5, 0.3768], ["Ga", "1b", 0, 0, 0.5]], "relaxed_in": "r²SCAN", "starting_structure": "a calculated one from the Alexandria database"}, "ground_state": {"method": "r²SCAN", "program": "dft", "energy_above_hull_meV_per_atom": 17, "magnetic_order": "ferromagnetic"}, "notes_on_the_results": {"notes": ["With 2% less and more volume (steps of 0.02 in ln V), and the shape and atoms relaxed, in the same magnetic order, the pressure changes by +3.47 and −3.12 GPa, which is a bulk modulus of 165 GPa. Each 1% of volume changes a by 0.34% and c by 0.32%.", "The integral of the spin density's size, which is 0.99 μB per atom, changes by −0.70% when squeezed and by +0.66% when stretched, so d ln m/d ln V is 0.34. The net moment changes by −0.117 and +0.110 μB per formula unit."]}, "run_times": {"this_property": ["r²SCAN relaxation in a fixed cell, 5 runs (16 atoms, 392 k-points, spin-polarised): from 58 s (1 step) to 85 s (3 steps) on 16 vCPUs (Intel Xeon), summing to 5.7 min."]}}